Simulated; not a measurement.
{"formula": "CsSi3O6(OH)", "space_group": "P2_12_12_1", "property": "Bader charges", "method": {"name": "r²SCAN, with Bader's analysis of the density", "program": "our DFT code", "known_error": "In our tests on over 100 crystals, our DFT code's and VASP's mean charges of an element differed by 0.01 e in the median, and by about 0.3 e at most, in perchlorates, where our DFT code's match a calculation with all the electrons."}, "notes": ["Sites are numbered by element in the order of the structure's list, and are given only where an element's atoms differ by 0.05 e or more.", "A Bader charge is not an oxidation state: in a salt it's usually smaller, and in an alloy it also counts how the atoms share the space.", "Our own script averages the atoms' charges, and gives any maximum of the density on a bond between two like atoms of a non-metal or metalloid to those atoms.", "The remaining notes are on the crystal's structure and ground state.", "The gap in r²SCAN is typically 20 to 30% too narrow, by our tests."], "values": {"mean_charges_e": {"Cs": 0.92, "H": 0.67, "Si": 3.34, "O": -1.66}, "charges_of_unlike_sites_e": {"O1": -1.55, "O2": -1.7, "O3": -1.69, "O4": -1.59, "O5": -1.69, "O6": -1.69, "O7": -1.7}, "mean_basin_volumes_Å3": {"Cs": 38.3, "H": 1.2, "Si": 2.8, "O": 18.5}}, "structure": {"cell": {"a": 4.92, "b": 10.367, "c": 14.135}, "sites": [["Cs", "4a", 0.0335, 0.0838, 0.2477], ["H", "4a", 0.0287, 0.6978, 0.7886], ["Si", "4a", 0.0197, 0.9165, 0.5089], ["Si", "4a", 0.0248, 0.6482, 0.6079], ["Si", "4a", 0.1099, 0.2045, 0.556], ["O", "4a", 0.0235, 0.2629, 0.6565], ["O", "4a", 0.0554, 0.8038, 0.5869], ["O", "4a", 0.0828, 0.7497, 0.0311], ["O", "4a", 0.101, 0.6156, 0.7129], ["O", "4a", 0.1065, 0.0476, 0.562], ["O", "4a", 0.2088, 0.5739, 0.5274], ["O", "4a", 0.2092, 0.8901, 0.4173]], "relaxed_in": "r²SCAN", "starting_structure": "a measured one from the Crystallography Open Database"}, "ground_state": {"method": "r²SCAN", "program": "our DFT code", "energy_above_hull_meV_per_atom": 0, "magnetic_order": "none"}, "run_times": {"this_property": ["Our DFT code, r²SCAN single point with Bader charges (48 atoms, 60 k-points): 64 s on 16 vCPUs (AMD EPYC)."]}}